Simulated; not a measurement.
{"formula": "RuO2", "space_group": "P2_1/c", "property": "plasma frequency and Fermi velocity", "method": {"name": "r²SCAN", "program": "The DFT code and BoltzTraP2 26.3.1", "known_error": "In our tests on 28 metals, its plasma frequencies missed the measured ones by 13% in the median and were mostly too high, most of all in the magnets Fe and FeSn, at 1.7 and 2.6 times the measured."}, "notes": ["BoltzTraP2 interpolated the bands from 1260 irreducible k-points. The sums over the Fermi surface are at 300 K, without spin–orbit coupling. The plasma frequency is Drude's, unscreened. All electrons are taken to have one mean free path λ, which isn't calculated. Correlations that make electrons heavier are left out.", "These are the figures of the magnetic order that is given, and can change much with that order.", "The remaining notes are on the crystal's structure and ground state.", "Without a U, r²SCAN can turn an insulating oxide or halide with moments into a metal.", "r²SCAN can give a metal moments that are too large, or that the real one lacks, and can choose the wrong order."], "caution": "Some of these results are doubtful; see the notes after them.", "values": {"plasma_frequency_eV": 0.81, "rms_fermi_velocity_1e5_m_per_s": 1.07, "resistivity_times_mean_free_path_1e-16_ohm_m2": 85.5, "lowest_plasma_frequency_eV": 0.76, "highest_plasma_frequency_eV": 0.9, "resistivity_times_mean_free_path_along_best_axis_1e-16_ohm_m2": 69.1, "resistivity_times_mean_free_path_along_worst_axis_1e-16_ohm_m2": 103}, "measured": ["Measured on RuO2 (P42/mnm): plasma energy 5.22 eV (Drude term of Drude-Lorentz fit, bulk)."], "structure": {"cell": {"a": 4.921, "b": 4.493, "c": 5.547, "beta": 95.49}, "sites": [["Ru", "4e", 0.2349, 0.0057, 0.1266], ["O", "4e", 0.085, 0.7257, 0.8793], ["O", "4e", 0.4154, 0.2174, 0.8696]], "relaxed_in": "r²SCAN", "starting_structure": "a calculated one from the Open Quantum Materials Database"}, "ground_state": {"method": "r²SCAN", "program": "dft", "energy_above_hull_meV_per_atom": 42, "magnetic_order": "antiferromagnetic"}, "notes_on_the_results": {"notes": ["The plasma frequency is 0.90 eV at 8° from c and 0.76 across that direction, with a root mean square of 0.81. On their own k-mesh, these sums have 0.22 states per eV and atom at the Fermi level.", "The resistivity times λ is 69.1 × 10⁻¹⁶ Ω m² at 19° from [10−1], 92.1 along b and 103 at 20° from the normal to the bc plane, with a harmonic mean of 85.5.", "In this method it has few carriers, whose number rests on a slight overlap of the bands, so these figures are only rough.", "The remaining notes are on the crystal's structure and ground state.", "The crystal lies 42 meV per atom above another structure of this formula, a measured one (COD 9007541) in space group P4_2/mnm.", "The ground state leaves out spin–orbit coupling, which is strong on Ru, and can change or remove the moments, and with them the order and any gap."]}, "run_times": {"this_property": ["r²SCAN single point with band energies, 6 runs (12 atoms, 720 k-points, spin-polarised): from 38 s (bands at 172 k-points) to 86 s (bands at 630 k-points) on 16 vCPUs (AMD EPYC), summing to 5.5 min.", "BoltzTraP2, band interpolation and Boltzmann transport, 3 runs (12 atoms, 8 bands): from 5 s (172 irreducible k-points) to 9 s (1,260 irreducible k-points) on 4 vCPUs (AMD EPYC), summing to 19 s.", "Together these used 90 vCPU-minutes."]}}